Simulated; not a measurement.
{"subject": "Segregation of Ga to the coincidence interface of Mo(110) with TiN(001)", "series": ["Guests at the coincidence interface of Mo(110) with TiN(001), in which the guest changes", "Ga at the interfaces of Mo (bcc), in which the other material or the faces that meet changes"], "method": "Plane-wave PAW r²SCAN, at a cutoff of 510 eV, with no spin–orbit coupling, zero-point energy or entropy. The periodic cell has 150 sites and one guest for every 0.84 nm² of the interface, 8.2 Å from its images. Its size is fixed, and its second interface, whose atoms are held, is 13.4 Å away across the Mo. The learned potential PET-MAD proposed forms at the interface from 26 starts. r²SCAN relaxed 6 of those forms, mostly the likeliest to be lowest. The perfect crystal, in a cell of 128 sites, was searched likewise. The starts had the guest both on sites and in holes, and an atom that it replaces goes to the perfect crystal. A guest beside a vacancy wasn't tried, and a large one may lie lower there. Nor was it tried on the sites of the TiN or inside that, where it may lie lower. Relaxations ran to 0.015 eV/Å, looser than the program's default, on 5 k-points with a Gaussian smearing of 0.25 eV. Each energy is a single point on 30 k-points, at a smearing of 0.15 eV, with a search for lower electronic states, extrapolated to no smearing. In those the program solves a few k-points and interpolates to the rest, which isn't its default, and the search's trials take a coarser mesh. The other cells' meshes are about as dense. The other methods are such single points on r²SCAN's lowest structures, scaled to their own volume of Mo: PBEsol (480 eV, lengths × 0.9932) and RPBE (480 eV, lengths × 1.008). Neighbours are an element's atoms up to 1.25 times as far as its nearest. A segregation energy is a form's energy less that of the guest's lowest form in the perfect crystal, so a negative one means that the interface binds it. Whether the guest would dissolve or precipitate isn't tested.", "known_errors": "In our tests on 6 cases at interfaces, twice the area moved the lowest segregation energy by 0.04 eV on average (8% of the mean size, and at most 0.11 eV), and the change in the work of separation by 0.07 eV on average (8% of the mean size, and at most 0.18 eV). Harder searches on other potentials found a form over 0.05 eV lower, in the bulk or at the interface, in none of 20 random cases, and on the faces in 4 of 20. None of those tests had a compound wire or SiO2. ", "lab_check": "Too few measurements could be compared to pass or fail our segregation energies at interfaces. Against the only one, a loosely measured enthalpy at Al's interface with Al₂O₃, r²SCAN bound the guest too weakly, by 57% of the measured size.", "clean_interface": {"method": "r²SCAN", "surface_cells_of_wire_and_partner": [12, 10], "angle_between_their_shortest_lattice_vectors_deg": 26.2, "wire_strain_percent": 0, "partner_principal_strains_percent": [-1.9, -4.1], "wire_thickness_A": 13.4, "partner_thickness_A": 8.8, "wire_atoms_in_a_full_layer": 12, "wire_atoms_added_at_the_interface": -2, "wires_outer_layers": [{"atoms": 10, "spacing_from_the_partners_first_layer_A": 2.15}], "pairs_across_the_interface": {"Mo-N": {"shortest_A": 2.19, "within_2.7_A": {"pairs_per_nm2": 11.9, "mean_A": 2.21}}, "Mo-Ti": {"shortest_A": 2.7, "within_3.77_A": {"pairs_per_nm2": 47.5, "mean_A": 2.96}}}, "parted_face": "The faces keep the interface's own arrangement or number of atoms, so they aren't both perfect.", "work_of_adhesion_against_a_perfect_face_J_m2": 2.2, "work_of_parting_one_layer_within_the_wire_J_m2": 5.0, "found_by": "learned potentials' searches over translations and the number of the wire's atoms, with the lowest forms relaxed in r²SCAN. The orientation and termination were chosen, and the interface was kept sharp."}, "in_the_perfect_crystal": [{"form": "in place of Mo", "r²SCAN": {"site_without_the_guest": {"neighbours": "14 Mo at a mean 2.91 Å", "Voronoi_volume_A3": 15.6}, "guest_to_neighbours_A": {"Mo": [2.76, 2.76, 2.76, 2.76, 2.76, 2.76, 2.76, 2.76, 3.11, 3.11, 3.11, 3.11, 3.11, 3.11]}, "guest_Voronoi_volume_A3": 15.9, "largest_move_of_the_host_A": 0.04, "guest_Bader_charge_e": -0.21}}], "at_the_interface": [{"form": "interstitial, 1.6 Å from the plane", "such_places_per_nm2": 1.19, "r²SCAN": {"nearest_site_of_the_clean_cell_A": 2.13, "guest_to_neighbours_A": {"Mo": [2.5, 2.5, 2.5, 2.5, 2.59, 2.59, 2.77, 2.77], "Ti": [2.55], "N": [3.37, 3.38, 3.4, 3.41]}, "guest_Voronoi_volume_A3": 13.6, "largest_move_of_the_host_A": 0.37, "guest_Bader_charge_e": -0.76, "segregation_energy_eV": -0.6}}, {"form": "interstitial, 1.6 Å from the plane", "such_places_per_nm2": 2.37, "r²SCAN": {"nearest_site_of_the_clean_cell_A": 1.95, "guest_to_neighbours_A": {"Mo": [2.44, 2.45, 2.52, 2.58, 2.59, 2.59, 2.68, 2.93], "Ti": [2.57], "N": [3.28, 3.4, 3.43, 3.46]}, "guest_Voronoi_volume_A3": 13.7, "largest_move_of_the_host_A": 0.52, "guest_Bader_charge_e": -0.74, "segregation_energy_eV": -0.27}}, {"form": "in place of Mo, 3.3 Å from the plane", "such_places_per_nm2": 2.37, "r²SCAN": {"site_without_the_guest": {"neighbours": "13 Mo at a mean 2.89 Å", "Voronoi_volume_A3": 15.9}, "guest_to_neighbours_A": {"Mo": [2.61, 2.66, 2.69, 2.74, 2.75, 2.77, 2.79, 3.05, 3.08, 3.09, 3.1, 3.12, 3.15]}, "guest_Voronoi_volume_A3": 16.0, "largest_move_of_the_host_A": 0.06, "guest_Bader_charge_e": -0.29, "segregation_energy_eV": -0.2}}, {"form": "in place of Mo, 3.2 Å from the plane", "such_places_per_nm2": 2.37, "r²SCAN": {"site_without_the_guest": {"neighbours": "12 Mo at a mean 2.88 Å", "Voronoi_volume_A3": 16.6}, "guest_to_neighbours_A": {"Mo": [2.68, 2.72, 2.72, 2.75, 2.75, 2.75, 2.77, 2.85, 3.09, 3.11, 3.13, 3.22]}, "guest_Voronoi_volume_A3": 16.8, "largest_move_of_the_host_A": 0.11, "guest_Bader_charge_e": -0.22, "segregation_energy_eV": -0.18}}, {"form": "in place of Mo, 3.3 Å from the plane (the tightest site)", "such_places_per_nm2": 2.37, "r²SCAN": {"site_without_the_guest": {"neighbours": "12 Mo at a mean 2.86 Å", "Voronoi_volume_A3": 15.7}, "guest_to_neighbours_A": {"Mo": [2.61, 2.65, 2.66, 2.69, 2.73, 2.76, 2.8, 2.93, 3.01, 3.01, 3.09, 3.09]}, "guest_Voronoi_volume_A3": 15.7, "largest_move_of_the_host_A": 0.22, "guest_Bader_charge_e": -0.36, "segregation_energy_eV": -0.15}}, {"form": "in place of Mo, 3.3 Å from the plane", "such_places_per_nm2": 2.37, "r²SCAN": {"site_without_the_guest": {"neighbours": "13 Mo at a mean 2.89 Å", "Voronoi_volume_A3": 15.9}, "guest_to_neighbours_A": {"Mo": [2.7, 2.7, 2.73, 2.75, 2.76, 2.77, 2.78, 2.78, 3.03, 3.08, 3.11, 3.13, 3.27]}, "guest_Voronoi_volume_A3": 16.1, "largest_move_of_the_host_A": 0.08, "guest_Bader_charge_e": -0.3, "segregation_energy_eV": -0.1}}], "lowest_form": {"segregation_energy_eV": {"r²SCAN": -0.6, "PBEsol": -0.66, "RPBE": -0.49}, "agreement": "The methods agree on the sign. In r²SCAN, PBEsol and RPBE the interface binds the guest. They span 0.17 eV, or 26% of the largest."}, "cohesion": {"method": "The cell is parted between its two materials by 13 Å of vacuum, with a dipole correction, and relaxed. The change in the work of separation is the guest's energy on the faces less that in its lowest form at the interface (Rice and Wang's measure), so a positive one strengthens it and a negative one embrittles it. This is ideal brittle parting, with no plasticity, and it matters only as far as the guest gathers there. r²SCAN relaxed 3 of the potential's forms on the faces. The two materials stay joined at the cell's second interface.", "lab_check": "This sort missed its lab check, of the sign of a guest's effect on adhesion. With the guest in the lowest form that counted on either face, r²SCAN (in some cases r²SCAN+rVV10) had the right sign in 12 of 13 cases where it lowers a measured adhesion, and in 6 of 11 where it raises one (3 of 11 before we found values on oxides' faces unsound, and stopped counting them). With the guest kept on the wire's face those were 9 of 13 and 9 of 11. Most of the measurements are loose, and a bare face can be far more reactive than a real one.", "doubts": ["Some of these results are doubtful; see the notes after them."], "with_the_guest_on_the_face_of_the_wire": {"form": "added, in the outermost plane of the face of Mo", "r²SCAN": {"guest_to_neighbours_A": {"Mo": [2.76, 2.76, 2.77, 2.79, 2.82, 2.84, 3.07, 3.11, 3.13]}, "largest_move_of_the_host_A": 0.17, "guest_Bader_charge_e": -0.39, "change_in_work_function_eV": 0.13, "segregation_energy_eV": -2.47}, "change_in_work_of_separation_eV_per_guest": {"r²SCAN": -1.87, "PBEsol": -1.82, "RPBE": -1.81}, "at_this_coverage": {"r²SCAN": {"J_m2": -0.36, "percent_of_the_clean_work": -12.0}}, "agreement": "The methods agree on the sign. In r²SCAN, PBEsol and RPBE it lowers the work of separation of the interface. They span 0.06 eV, or 3% of the largest."}, "with_the_guest_on_the_face_of_the_other_material": {"form": "added, 2.0 Å beyond the outermost plane of the face of TiN", "r²SCAN": {"guest_to_neighbours_A": {"N": [2.05]}, "largest_move_of_the_host_A": 0.08, "guest_Bader_charge_e": -0.05, "change_in_work_function_eV": 0.83, "segregation_energy_eV": 1.11}, "change_in_work_of_separation_eV_per_guest": {"r²SCAN": 1.71, "PBEsol": 1.86, "RPBE": 1.47}, "at_this_coverage": {"r²SCAN": {"J_m2": 0.33, "percent_of_the_clean_work": 11.0}}, "agreement": "The methods agree on the sign. In r²SCAN, PBEsol and RPBE it raises the work of this parting, which isn't the easiest. They span 0.39 eV, or 21% of the largest."}, "notes_on_the_results": {"doubts": ["Relaxed again without the guest, the host of the form on the Mo ends in another form, 1.51 eV below the clean parted cell in r²SCAN. The guest's energies there count from that host. If it takes that form only once the guest has gone, they're too high by as much.", "So its faces are metastable, and the value of a guest that disturbs them is unsure by up to about 1.6 eV."]}}, "structure": {"about": "The lowest form at the interface, relaxed in r²SCAN, in Å, from the guest outwards. The interface is normal to z.", "cell": [[8.186, 0.0, 0.0], [1.819, 10.29, 0.0], [0.0, 0.0, 22.202]], "atoms": "Ga 0.00 0.00 0.00; Mo -0.44 2.38 0.61; Mo 0.46 -2.38 0.60; Mo -1.01 -1.42 -1.79; Mo 1.01 1.43 -1.79; Ti 0.00 0.00 2.55; Mo 2.54 0.03 0.51; Mo -2.54 -0.02 0.51; Mo 1.79 -1.27 -1.69; Mo -1.79 1.28 -1.69; N -2.06 0.00 2.67; N 2.07 0.01 2.67; N 0.08 -2.06 2.71; N -0.07 2.07 2.71; Ti -2.00 -2.06 2.66; Mo 0.00 0.01 -3.92; Ti 2.00 2.06 2.67; Ti -2.12 2.09 2.72; Ti 2.12 -2.08 2.72; Mo -3.66 -1.27 -1.69; Mo 3.66 1.28 -1.69; Mo -0.02 -3.90 -1.64; Mo 0.02 3.91 -1.65; Mo 1.71 4.07 0.64; Mo -1.71 -4.07 0.64; Mo 0.91 -2.58 -3.90; Mo -0.91 2.59 -3.90; N 0.00 0.00 4.77; Mo -2.73 0.01 -3.91; Mo 2.73 0.00 -3.91; Ti -4.09 0.00 2.73; Mo -4.28 -2.39 0.54; Mo 4.29 2.40 0.54; Mo 2.73 -3.80 -1.66; Mo -2.73 3.81 -1.66; Ti 0.11 -4.14 2.80; Mo -1.98 4.55 0.67; Ti -0.10 4.15 2.80; Mo 2.00 -4.55 0.66; Mo -1.83 -2.58 -3.93; Mo 1.83 2.59 -3.93; Mo -2.83 -3.89 -1.70; Mo 2.83 3.91 -1.70; Ti -2.04 0.00 4.81; Ti 2.05 0.01 4.82; Ti 0.06 -2.04 4.83; Ti -0.05 2.05 4.83; N -4.04 -2.07 2.74; N 4.05 2.08 2.74; N -1.94 -4.09 2.80; N 1.95 4.10 2.80; N 2.15 -4.14 2.83; N -2.14 4.15 2.83; N -1.99 -2.05 4.82; N 2.00 2.06 4.82; N 2.10 -2.05 4.87; N -2.09 2.06 4.87; Mo 3.61 -2.56 -3.91; Mo -3.61 2.57 -3.91; Mo -0.91 -1.29 -6.13; Mo 0.91 1.30 -6.13; N -4.09 0.00 4.85; Ti -4.00 -4.10 2.80; Ti 4.01 4.11 2.80; N 0.10 -4.11 4.91; N -0.09 4.12 4.91; Mo -0.91 -5.14 -3.88; Mo 1.80 -1.28 -6.13; Mo -1.80 1.29 -6.13; Ti -4.04 -2.06 4.86; Ti 4.05 2.06 4.86; Ti -1.95 -4.10 4.90; Ti 1.95 4.10 4.90; Mo 1.82 -5.14 -3.90; Ti 2.14 -4.12 4.92; Ti -2.13 4.12 4.92; Ti 0.00 0.00 6.98; Mo -3.62 -1.28 -6.12; Mo 3.63 1.29 -6.12; Mo -0.01 -3.85 -6.13; Mo 0.01 3.86 -6.13; N -2.05 0.00 6.98; N 2.05 0.00 6.98; N 0.05 -2.05 6.99; N -0.04 2.06 6.99; Mo -3.64 -5.14 -3.90; N -4.00 -4.11 4.92; Ti -2.00 -2.04 6.99; Ti 2.01 2.05 6.99; N 4.00 4.12 4.92; Ti 2.10 -2.04 7.04; Ti -2.09 2.05 7.04; Mo 2.73 -3.85 -6.11; Mo -2.73 3.86 -6.12; Mo -2.72 -3.86 -6.13; Mo 2.73 3.87 -6.12; Ti -4.09 0.00 7.02; Ti 0.10 -4.10 7.07; Ti -0.09 4.11 7.07; N -4.05 -2.05 7.03; N 4.05 2.06 7.03; N -1.96 -4.11 7.04; N 1.96 4.12 7.04; Mo 0.00 0.00 -8.41; N 2.14 -4.11 7.08; N -2.14 4.12 7.08; Mo -2.72 0.05 -8.32; Mo 2.72 -0.04 -8.32; Mo 0.92 -2.60 -8.36; Mo -0.91 2.60 -8.36; Mo -1.79 -2.57 -8.37; Mo 1.79 2.58 -8.38; N 0.00 0.00 8.99; Ti -4.01 -4.10 7.06; Ti 4.01 4.11 7.06; Ti 0.06 -2.00 9.12; Ti -0.05 2.01 9.12; Ti -2.08 -0.05 9.16; Ti 2.08 0.06 9.16; Mo 3.63 -2.54 -8.30; Mo -3.63 2.55 -8.30; N -1.99 -2.05 9.05; N 2.00 2.06 9.05; N 2.07 -2.00 9.21; N -2.07 2.01 9.21; Mo -0.91 -5.14 -8.38; Mo 1.79 -5.14 -8.32; Mo -1.78 5.14 -8.32; N -4.09 0.00 9.17; N 0.08 -4.08 9.24; N -0.08 4.09 9.24; Ti -1.93 -4.09 9.16; Ti 1.93 4.10 9.16; Ti 2.10 -4.14 9.22; Ti -2.09 4.15 9.22; Ti -4.08 -2.10 9.26; Ti 4.09 2.11 9.26; Mo -0.93 -1.28 -10.49; Mo 0.94 1.28 -10.49; N -3.99 -4.10 9.25; N 4.00 4.11 9.25; Mo -1.79 1.40 -10.65; Mo 1.80 -1.40 -10.65; Mo -3.58 -1.21 -10.44; Mo 3.59 1.22 -10.44; Mo 2.80 -3.84 -10.39; Mo -2.79 3.85 -10.39; Mo 0.01 -3.92 -10.76; Mo 0.00 3.92 -10.76; Mo -2.80 -3.85 -10.47; Mo 2.80 3.85 -10.47"}, "run_times": ["relaxations with the learned potential PET-MAD, which propose the guest's sites, 3 runs (128 to 150 atoms): 129 to 141 s each on 16 vCPUs (AMD EPYC, Intel Xeon).", "r²SCAN relaxation, 13 runs (128 to 151 atoms): 151 to 1,409 s each on 8 vCPUs (AMD EPYC, AMD EPYC 9755, Intel Xeon).", "r²SCAN single point, with a search for lower electronic states, in the DFT code, 2 runs (128 to 150 atoms): 35 to 75 s each on one H200.", "r²SCAN single point, with a search for lower electronic states, in the DFT code, 8 runs (128 to 151 atoms): 572 to 1,737 s each on 16 vCPUs (AMD EPYC, AMD EPYC 9755, Intel Xeon 6975P-C).", "PBEsol stresses of the perfect crystal, for its lattice, in the DFT code (1 atoms): 5 s on 16 vCPUs (AMD EPYC).", "PBEsol single point, with a search for lower electronic states, in the DFT code, 2 runs (128 atoms): 269 to 325 s each on 16 vCPUs (AMD EPYC, Intel Xeon).", "RPBE stresses of the perfect crystal, for its lattice, in the DFT code (1 atoms): 4 s on 16 vCPUs (AMD EPYC).", "RPBE single point, with a search for lower electronic states, in the DFT code, 2 runs (128 atoms): 164 to 646 s each on 16 vCPUs (AMD EPYC, Intel Xeon).", "PBEsol single point, with a search for lower electronic states, in the DFT code, 5 runs (150 to 151 atoms): 30 to 38 s each on one H100.", "PBEsol single point, with a search for lower electronic states, in the DFT code, 2 runs (150 atoms): 24 to 35 s each on one H200.", "RPBE single point, with a search for lower electronic states, in the DFT code, 5 runs (150 to 151 atoms): 29 to 48 s each on one H100.", "RPBE single point, with a search for lower electronic states, in the DFT code, 2 runs (150 atoms): 24 to 41 s each on one H200.", "r²SCAN relaxation (150 atoms): 21 s on one H200.", "r²SCAN relaxation, 4 runs (150 to 151 atoms): 22 to 24 s each on one H100.", "r²SCAN single point, with a search for lower electronic states, in the DFT code, 4 runs (150 to 151 atoms): 70 to 80 s each on one H100."]}